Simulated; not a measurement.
{"formula": "ScWB2", "space_group": "P2/c", "property": "electric field gradients and quadrupole couplings", "method": {"name": "r²SCAN", "program": "dft", "known_error": "In our tests on 74 crystals, 83 quadrupole couplings of various elements lay typically 10% from the measured ones, and within 25% four times in five, though small ones can be far off."}, "notes": ["The gradients are for atoms at rest. Vzz is the tensor's principal value of largest size. A coupling is the size of eQVzz/h, for the isotope's tabulated quadrupole moment Q (Stone, IAEA, INDC(NDS)-0833, 2021). A site's number counts its element's sites in the structure's order.", "Spin–orbit coupling is left out, which can move the gradients at and beside W. In our tests it moved some heavy elements' by next to nothing, and Bi's in Bi₂Se₃ by over half.", "We haven't compared a gradient at W with measurement, so the known error doesn't cover it."], "caution": "Some of these results are doubtful; see the notes after them.", "values": {"sites": {"Sc": {"Vzz_1e21_V_per_m2": 2.53, "asymmetry": 0.34, "isotope": "45Sc", "quadrupole_coupling_size_MHz": 13.4, "highest_NQR_line_MHz": 2.84}, "W": {"Vzz_1e21_V_per_m2": -8.25, "asymmetry": 0.56}, "B1": {"Vzz_1e21_V_per_m2": -0.44, "asymmetry": 0.84, "Vzz_axis": "at 89° to its shortest bond (to B)", "isotope": "11B", "quadrupole_coupling_size_MHz": 0.432, "highest_NQR_line_MHz": 0.24}, "B2": {"Vzz_1e21_V_per_m2": 0.4, "asymmetry": 0.53, "Vzz_axis": "at 41° to its shortest bond (to B)", "isotope": "11B", "quadrupole_coupling_size_MHz": 0.394, "highest_NQR_line_MHz": 0.206}}}, "structure": {"cell": {"a": 4.501, "b": 4.56, "c": 9.003, "beta": 104.38}, "sites": [["Sc", "4g", 0.1996, 0.1268, 0.1482], ["W", "4g", 0.3054, 0.3769, 0.8579], ["B", "4g", 0.1568, 0.3708, 0.5601], ["B", "4g", 0.3474, 0.1326, 0.4484]], "relaxed_in": "r²SCAN", "starting_structure": "a calculated one from the Alexandria database"}, "ground_state": {"method": "r²SCAN", "program": "dft", "energy_above_hull_meV_per_atom": 103, "magnetic_order": "none"}, "notes_on_the_results": {"notes": ["By Löwdin's projections, B1's p orbital along the axis of Vzz holds 0.96 electrons, and the two across it 0.87 each on average; B2's p orbital along the axis of Vzz holds 0.83 electrons, and the two across it 0.94 each on average. These counts move charge from anions to cations, so they compare only between sites with like neighbours, and to about 0.03 electron. In our tests an imbalance of under 0.2 electron followed the gradient poorly.", "At Sc and W, a coarser mesh of k-points may change the gradient by up to a quarter, or by 0.04 × 10²¹ V/m² where it is small.", "Where the asymmetry is near 1, Vzz's sign and axis say little."]}, "run_times": {"this_property": ["r²SCAN single point with electric field gradients, 2 runs (16 atoms): 8 s (528 k-points) and 18 s (1,008 k-points) on 16 vCPUs (AMD EPYC).", "r²SCAN single point (16 atoms, 528 k-points): 14 s on 16 vCPUs (AMD EPYC).", "Together these used 11 vCPU-minutes."]}}